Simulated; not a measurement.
{"formula": "Ca3Ni2Cu2As4", "space_group": "P-3m1", "property": "plasma frequency and Fermi velocity", "method": {"name": "r²SCAN", "program": "The DFT code and BoltzTraP2 26.3.1", "known_error": "In our tests on 28 metals, its plasma frequencies missed the measured ones by 13% in the median and were mostly too high, most of all in the magnets Fe and FeSn, at 1.7 and 2.6 times the measured."}, "notes": ["BoltzTraP2 interpolated the bands from 850 irreducible k-points. The sums over the Fermi surface are at 300 K, without spin–orbit coupling. The plasma frequency is Drude's, unscreened. All electrons are taken to have one mean free path λ, which isn't calculated. Correlations that make electrons heavier are left out."], "structure": {"cell": {"a": 4.04, "c": 14.784}, "sites": [["Ca", "1a", 0, 0, 0], ["Ca", "2c", 0, 0, 0.2784], ["Ni", "2d", "1/3", "2/3", 0.4434], ["Cu", "2d", "1/3", "2/3", 0.8578], ["As", "2d", "1/3", "2/3", 0.1371], ["As", "2d", "1/3", "2/3", 0.597]], "relaxed_in": "r²SCAN", "starting_structure": "a calculated one from the Alexandria database"}, "values": {"plasma_frequency_eV": 3.17, "rms_fermi_velocity_1e5_m_per_s": 4.52, "resistivity_times_mean_free_path_1e-16_ohm_m2": 24.2, "lowest_plasma_frequency_eV": 0.45, "highest_plasma_frequency_eV": 3.86, "resistivity_times_mean_free_path_along_best_axis_1e-16_ohm_m2": 16.3, "resistivity_times_mean_free_path_along_worst_axis_1e-16_ohm_m2": 885}, "ground_state": {"method": "r²SCAN", "program": "dft", "energy_above_hull_meV_per_atom": 37, "magnetic_order": "none"}, "notes_on_the_results": {"notes": ["The plasma frequency is 3.86 eV in the ab plane and 0.45 along c, with a root mean square of 3.17. On their own k-mesh, these sums have 0.36 states per eV and atom at the Fermi level.", "The resistivity times λ is 16.3 × 10⁻¹⁶ Ω m² in the ab plane and 885 along c, with a harmonic mean of 24.2."]}, "run_times": {"this_property": ["r²SCAN single point with band energies (11 atoms, 300 k-points, bands at 54 k-points): 19 s on 4 vCPUs (AMD EPYC).", "r²SCAN single point with band energies, 6 runs (11 atoms, 300 k-points): from 10 s (bands at 132 k-points) to 32 s (bands at 320 k-points) on 16 vCPUs (AMD EPYC), summing to 2.1 min.", "BoltzTraP2, band interpolation and Boltzmann transport, 4 runs (11 atoms, 9 bands): from 4 s (54 irreducible k-points) to 6 s (850 irreducible k-points) on 4 vCPUs (Intel Xeon), summing to 18 s.", "Together these used 37 vCPU-minutes."]}}